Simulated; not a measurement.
{"series": "recombinative desorption, as the cover of the other sites changes (reaction: Cl* + H* → HCl(g); crystal: Si; face: (001)-2×1; a guest atom: with one P atom as the first atom's partner in its dimer; at neighbouring atoms of two dimers in one row (Si–Cl and Si–H))", "what_changes": "the cover of the other sites", "about": "These values are gathered from the members' own records, and the series may have further members that aren't given here. A pair of members is compared in the methods that have both. The methods disagree on it if two put it in opposite orders, each by more than any stated margin, and it's otherwise too close to tell if one is within that margin. Signs are counted likewise. A percentage is null where the mean size is within the margin. Agreement between methods doesn't show that they're right.", "quantities": [{"quantity": "the reaction energy, in eV", "methods_and_checks": ["Plane-wave PAW DFT on slabs in the DFT code, with no zero-point terms. A learned potential proposed the structures, r²SCAN+rVV10 converged them, and any other method is a single point on those. This sort of step missed our check against measurements. Against 6 measured barriers to the desorption of H₂ from Si, Ge and diamond, and of HCl and HBr from Ge, with zero-point terms added and the lowest of our mechanisms for each, r²SCAN+rVV10 was off by 0.33 eV on average (15% of their mean size), and too high in 4. On the same structures the error was 0.34 eV (15%) in HSE06-D3(BJ), 0.43 eV (19%) in rev-vdW-DF2, 0.49 eV (21%) in RPBE. Of 8 differences over 0.3 eV between those cases, r²SCAN+rVV10 had the right sign in 8, and was off by 0.63 eV (39%) on average. Most of the references rest on desorption peaks with an assumed prefactor, and are uncertain by about 15%. The largest misses, on diamond, are each for one mechanism. RPBE has no dispersion term, so can put a state that dispersion binds, as it does a large adsorbed molecule, far too high. The methods' agreement is therefore also counted without it."], "members": [{"member": "H", "r²SCAN+rVV10": 3.21, "HSE06-D3(BJ)": 3.21, "rev-vdW-DF2": 3.14, "RPBE": 2.79}, {"member": "none", "r²SCAN+rVV10": 3.01, "HSE06-D3(BJ)": 2.95, "rev-vdW-DF2": 2.74, "RPBE": 2.43}], "agreement": {"margin": 0.03, "all methods but RPBE": {"on_each_member's_sign": {"agree": 2, "disagree": 0}, "on_each_pair's_order": {"agree": 1, "disagree": 0}}, "all methods": {"on_each_member's_sign": {"agree": 2, "disagree": 0}, "on_each_pair's_order": {"agree": 1, "disagree": 0}}, "HSE06-D3(BJ) against r²SCAN+rVV10": {"on_each_member's_sign": {"agree": 2, "disagree": 0}, "on_each_pair's_order": {"agree": 1, "disagree": 0}, "mean_difference": -0.03, "mean_absolute_difference_as_percent_of_the_mean_size": 1.0, "mean_absolute_difference_in_changes_between_members_as_percent_of_their_mean_size": 30.0}, "rev-vdW-DF2 against r²SCAN+rVV10": {"on_each_member's_sign": {"agree": 2, "disagree": 0}, "on_each_pair's_order": {"agree": 1, "disagree": 0}, "mean_difference": -0.17, "mean_absolute_difference_as_percent_of_the_mean_size": 5.5, "mean_absolute_difference_in_changes_between_members_as_percent_of_their_mean_size": 100.0}, "RPBE against r²SCAN+rVV10": {"on_each_member's_sign": {"agree": 2, "disagree": 0}, "on_each_pair's_order": {"agree": 1, "disagree": 0}, "mean_difference": -0.5, "mean_absolute_difference_as_percent_of_the_mean_size": 16.1, "mean_absolute_difference_in_changes_between_members_as_percent_of_their_mean_size": 80.0}}}]}